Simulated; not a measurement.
{"formula": "K3ScMo3O12", "space_group": "Pca2_1", "property": "spin–orbit splittings at the band edges", "method": {"name": "r²SCAN with spin–orbit coupling", "program": "dft", "known_error": "In our tests on 11 semiconductors with no atom heavier than tellurium, r²SCAN's split-off energies were typically 5% under the measured ones (in Carrier and Wei, arXiv:cond-mat/0403409), while its gaps are usually too narrow, and its spin splittings have had only one test against measurement (Sakano et al., arXiv:1205.3005)."}, "notes": ["The bands, and so the gap, were made self-consistent with spin–orbit coupling, with no atom moved.", "Coordinates of k are in the reciprocal axes of the conventional cell.", "The remaining notes are on the crystal's structure and ground state.", "In a wide-gap oxide of Ti, V, Nb, Ta, Mo or W, the gap in r²SCAN is typically 0 to 15% below the measured edge of absorption, by our tests."], "caution": "The crystal's structure or ground state is in some doubt; see the notes after the results.", "values": {"r²SCAN_gap_without_the_coupling_eV": 4.44, "r²SCAN_gap_with_the_coupling_eV": 4.44, "valence_top_at": "Γ", "conduction_bottom_at": "near k = (0.17, 0.5, 0)", "valence_spin_splitting_meV": 0, "valence_spin_splitting_coefficient_α_eV_Å": "under 0.05", "conduction_spin_splitting_meV": 2, "conduction_spin_splitting_coefficient_α_eV_Å": "under 0.05"}, "structure": {"cell": {"a": 10.895, "b": 9.346, "c": 13.682}, "sites": [["K", "4a", 0.0176, 0.0278, 0], ["K", "4a", 0.2237, 0.6815, 0.0143], ["K", "4a", 0.2294, 0.0451, 0.7173], ["Sc", "4a", 0.2615, 0.4342, 0.2658], ["Mo", "4a", 0.0378, 0.7534, 0.7534], ["Mo", "4a", 0.0581, 0.7516, 0.2661], ["Mo", "4a", 0.1695, 0.3166, 0.5129], ["O", "4a", 0.0158, 0.2761, 0.4955], ["O", "4a", 0.0783, 0.8813, 0.1751], ["O", "4a", 0.0692, 0.8998, 0.8279], ["O", "4a", 0.1266, 0.8129, 0.3733], ["O", "4a", 0.1257, 0.2752, 0.2461], ["O", "4a", 0.1034, 0.2745, 0.7859], ["O", "4a", 0.1165, 0.5994, 0.7982], ["O", "4a", 0.0971, 0.7992, 0.6386], ["O", "4a", 0.1317, 0.5905, 0.2276], ["O", "4a", 0.1876, 0.4266, 0.619], ["O", "4a", 0.2242, 0.4249, 0.4139], ["O", "4a", 0.2488, 0.155, 0.5265]], "relaxed_in": "r²SCAN", "starting_structure": "a measured one from the Crystallography Open Database"}, "ground_state": {"method": "r²SCAN", "program": "dft", "energy_above_hull_meV_per_atom": 1, "magnetic_order": "none"}, "notes_on_the_results": {"notes": ["Without the coupling, neither edge is a threefold level that lies clear of the other bands, so no split-off energy is given.", "Spins at the valence edge: the band's two branches lie within 1 meV of each other. Near Γ they have no splitting that is linear in k, or one with a coefficient under 0.05 eV Å.", "Spins at the conduction edge: the band's two branches lie 2.2 meV apart. The edge lies 0.096 Å⁻¹ from the zone-boundary point k = (0, 0.5, 0), where time reversal makes them meet, and 1.3 meV lower than the band there. Near that point they have no splitting that is linear in k, or one with a coefficient under 0.05 eV Å. The fit gives about 0.015, which is too small to be resolved here.", "The remaining notes are on the crystal's structure and ground state.", "The crystal's relaxation moved far from the starting structure."]}, "run_times": {"this_property": ["r²SCAN+SOC single point with band energies (76 atoms, 8 k-points, with a search for the band edges over many further k-points): 25 min on 16 vCPUs (Intel Xeon)."]}}